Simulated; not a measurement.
{"series": "Responses to fields and strains: Fluorite oxides with 2 La on cation sites and 1 anion vacancy, in a cell of 32 formula units, as a (001) film at +3% strain", "what_changes": "the host", "about": "These values are gathered from the members' own records, and the series may have further members that aren't given here. A pair of members is compared in the methods that have both. The methods disagree on it if two put it in opposite orders, each by more than any stated margin, and it's otherwise too close to tell if one is within that margin. Signs are counted likewise. A percentage is null where the mean size is within the margin. Agreement between methods doesn't show that they're right.", "quantities": [{"quantity": "the polar phase's static permittivity normal to the film", "methods_and_checks": ["DFT, for one domain at 0 K, from structures that the learned potential PET-MAD proposed. Each functional has its own relaxations. Against measurements, the static permittivity of stress-free cells in r²SCAN+rVV10 had errors of −31 to +145% (8 values) in HfO2 and its alloys and −11 to +27% (6 values) in ZrO2 and its alloys."], "members": [{"member": "Hf0.5Zr0.5O2", "r²SCAN+rVV10": 30.1, "PBEsol": 31.5, "LDA": 27.8}, {"member": "HfO2", "r²SCAN+rVV10": 28.4, "PBEsol": 30.3, "LDA": 25.9}, {"member": "ZrO2", "r²SCAN+rVV10": 32.9, "PBEsol": 34.1, "LDA": 30.5}], "agreement": {"margin": 0.3, "all methods": {"on_each_member's_sign": {"agree": 3, "disagree": 0}, "on_each_pair's_order": {"agree": 3, "disagree": 0}}, "PBEsol against r²SCAN+rVV10": {"on_each_member's_sign": {"agree": 3, "disagree": 0}, "on_each_pair's_order": {"agree": 3, "disagree": 0}, "mean_difference": 1.5, "mean_absolute_difference_as_percent_of_the_mean_size": 4.9, "mean_absolute_difference_in_changes_between_members_as_percent_of_their_mean_size": 15.6}, "LDA against r²SCAN+rVV10": {"on_each_member's_sign": {"agree": 3, "disagree": 0}, "on_each_pair's_order": {"agree": 3, "disagree": 0}, "mean_difference": -2.4, "mean_absolute_difference_as_percent_of_the_mean_size": 7.9, "mean_absolute_difference_in_changes_between_members_as_percent_of_their_mean_size": 4.4}}}, {"quantity": "the polar phase's e33, in C/m²", "methods_and_checks": ["DFT, for one domain at 0 K, from structures that the learned potential PET-MAD proposed. Each functional has its own relaxations. Signs are for an axis along the polarisation, as counted from the fluorite structure. This quantity wasn't checked against measurements in HfO2 or ZrO2."], "members": [{"member": "Hf0.5Zr0.5O2", "r²SCAN+rVV10": -2.67, "PBEsol": -2.62, "LDA": -2.44}, {"member": "HfO2", "r²SCAN+rVV10": -2.94, "PBEsol": -2.98, "LDA": -2.43}, {"member": "ZrO2", "r²SCAN+rVV10": -2.58, "PBEsol": -2.53, "LDA": -2.54}], "agreement": {"margin": 0.015, "all methods": {"on_each_member's_sign": {"agree": 3, "disagree": 0}, "on_each_pair's_order": {"agree": 0, "disagree": 2, "too_close_to_tell": 1}}, "PBEsol against r²SCAN+rVV10": {"on_each_member's_sign": {"agree": 3, "disagree": 0}, "on_each_pair's_order": {"agree": 3, "disagree": 0}, "mean_difference": 0.02, "mean_absolute_difference_as_percent_of_the_mean_size": 1.7, "mean_absolute_difference_in_changes_between_members_as_percent_of_their_mean_size": 25.0}, "LDA against r²SCAN+rVV10": {"on_each_member's_sign": {"agree": 3, "disagree": 0}, "on_each_pair's_order": {"agree": 0, "disagree": 2, "too_close_to_tell": 1}, "mean_difference": 0.26, "mean_absolute_difference_as_percent_of_the_mean_size": 9.5, "mean_absolute_difference_in_changes_between_members_as_percent_of_their_mean_size": 130.6}}}, {"quantity": "the polar phase's d33 with its plane clamped, in pm/V", "methods_and_checks": ["DFT, for one domain at 0 K, from structures that the learned potential PET-MAD proposed. Each functional has its own relaxations. Signs are for an axis along the polarisation, as counted from the fluorite structure. This quantity wasn't checked against measurements in HfO2 or ZrO2."], "members": [{"member": "Hf0.5Zr0.5O2", "note": "Its own record lists a doubt. The polar phase's softest strain has a modulus of 32 GPa in r²SCAN+rVV10, 26 GPa in PBEsol and 50 GPa in LDA, so the constants d that involve it are uncertain.", "r²SCAN+rVV10": -9.27, "PBEsol": -9.63, "LDA": -7.97}, {"member": "HfO2", "note": "Its own record lists a doubt. The polar phase's softest strain has a modulus of 27 GPa in r²SCAN+rVV10, 19 GPa in PBEsol and 48 GPa in LDA, so the constants d that involve it are uncertain.", "r²SCAN+rVV10": -10.59, "PBEsol": -12.8, "LDA": -7.74}, {"member": "ZrO2", "note": "Its own record lists a doubt. The polar phase's softest strain has a modulus of 30 GPa in r²SCAN+rVV10, 25 GPa in PBEsol and 48 GPa in LDA, so the constants d that involve it are uncertain.", "r²SCAN+rVV10": -8.81, "PBEsol": -9.06, "LDA": -8.49}], "agreement": {"margin": 0.05, "all methods": {"on_each_member's_sign": {"agree": 3, "disagree": 0}, "on_each_pair's_order": {"agree": 0, "disagree": 3}}, "PBEsol against r²SCAN+rVV10": {"on_each_member's_sign": {"agree": 3, "disagree": 0}, "on_each_pair's_order": {"agree": 3, "disagree": 0}, "mean_difference": -0.94, "mean_absolute_difference_as_percent_of_the_mean_size": 9.8, "mean_absolute_difference_in_changes_between_members_as_percent_of_their_mean_size": 110.1}, "LDA against r²SCAN+rVV10": {"on_each_member's_sign": {"agree": 3, "disagree": 0}, "on_each_pair's_order": {"agree": 0, "disagree": 3}, "mean_difference": 1.49, "mean_absolute_difference_as_percent_of_the_mean_size": 15.6, "mean_absolute_difference_in_changes_between_members_as_percent_of_their_mean_size": 142.1}}}, {"quantity": "the monoclinic phase's static permittivity normal to the film, with its long axis (when stress-free) in the film's plane and its twofold axis in the film's plane", "methods_and_checks": ["DFT, for one domain at 0 K, from structures that the learned potential PET-MAD proposed. Each functional has its own relaxations. Against measurements, the static permittivity of stress-free cells in r²SCAN+rVV10 had errors of −31 to +145% (8 values) in HfO2 and its alloys and −11 to +27% (6 values) in ZrO2 and its alloys."], "members": [{"member": "Hf0.5Zr0.5O2", "r²SCAN+rVV10": 22.2, "r²SCAN": 22.5, "PBEsol": 22.9, "LDA": 21.9}, {"member": "HfO2", "r²SCAN+rVV10": 20.9, "r²SCAN": 21.2, "PBEsol": 21.7, "LDA": 20.8}, {"member": "ZrO2", "r²SCAN+rVV10": 23.5, "r²SCAN": 23.8, "PBEsol": 24.2, "LDA": 22.9}], "agreement": {"margin": 0.2, "all methods": {"on_each_member's_sign": {"agree": 3, "disagree": 0}, "on_each_pair's_order": {"agree": 3, "disagree": 0}}, "r²SCAN against r²SCAN+rVV10": {"on_each_member's_sign": {"agree": 3, "disagree": 0}, "on_each_pair's_order": {"agree": 3, "disagree": 0}, "mean_difference": 0.3, "mean_absolute_difference_as_percent_of_the_mean_size": 1.4, "mean_absolute_difference_in_changes_between_members_as_percent_of_their_mean_size": 0.0}, "PBEsol against r²SCAN+rVV10": {"on_each_member's_sign": {"agree": 3, "disagree": 0}, "on_each_pair's_order": {"agree": 3, "disagree": 0}, "mean_difference": 0.733, "mean_absolute_difference_as_percent_of_the_mean_size": 3.3, "mean_absolute_difference_in_changes_between_members_as_percent_of_their_mean_size": 3.8}, "LDA against r²SCAN+rVV10": {"on_each_member's_sign": {"agree": 3, "disagree": 0}, "on_each_pair's_order": {"agree": 3, "disagree": 0}, "mean_difference": -0.333, "mean_absolute_difference_as_percent_of_the_mean_size": 1.5, "mean_absolute_difference_in_changes_between_members_as_percent_of_their_mean_size": 19.2}}}]}